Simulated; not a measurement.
{"material": "amorphous Si₅₂Ca₂₉P₁₁B₈ oxide", "nominal_atomic_percent": {"B": 2.94, "Ca": 10.64, "O": 63.3, "P": 4.04, "Si": 19.08}, "how_its_cells_were_made": "The learned potential PET-MAD-S 1.6 cooled 6 melts of about 100 atoms (starting temperature 3800 to 4400 K) at 100 to 120 K/ps, with its pressure corrected to DFT's, to 45% of their starting temperature, and then to 300 K in a few ps. VASP, in r²SCAN+rVV10 without spin, then relaxed each glass's atoms and volume at 0 K. Springs kept the hot anions from pairing. So fast a quench leaves more disorder than a real glass has, and the composition may really crystallise or unmix.", "cell": "Number 5 of 6. One cell's values scatter about the glass's.", "atoms_in_the_cell": {"B": 2, "Ca": 11, "O": 62, "P": 4, "Si": 19}, "structure": {"method": "A learned potential's quench, last relaxed in r²SCAN+rVV10 by our DFT code.", "cubic_cell_side_angstrom": 11.021, "positions_angstrom": {"B": [[10.45, 2.7, 8.68], [5.29, 5.51, 1.2]], "Ca": [[1.3, 5.02, 6.29], [3.2, 3.86, 3.08], [7.41, 2.71, 7.82], [5.18, 3.9, 9.99], [7.93, 2.63, 2.37], [1.21, 10.63, 4.57], [8.23, 6.34, 1.63], [9.74, 8.28, 4.66], [5.68, 1.08, 4.35], [10.79, 4.81, 3.35], [4.47, 5.95, 6.77]], "O": [[5.59, 7.59, 7.3], [10.27, 4.7, 1.03], [3.91, 0.28, 0.7], [10.21, 3.06, 7.3], [7.65, 7.4, 8.93], [7.34, 9.58, 7.52], [2.61, 5.51, 8.26], [8.45, 10.13, 5.43], [10.31, 10.71, 10.75], [6.46, 4.99, 0.85], [6.65, 7.43, 2.79], [9.63, 1.41, 5.28], [10.18, 2.04, 2.72], [7.82, 0.69, 3.45], [4.16, 1.73, 5.91], [6.3, 1.88, 9.73], [4.41, 6.05, 0.22], [9.17, 6.0, 10.4], [4.23, 8.65, 0.77], [10.28, 6.08, 5.43], [4.79, 5.56, 2.5], [9.4, 1.74, 9.11], [0.73, 2.17, 8.92], [2.85, 0.71, 8.34], [4.18, 7.34, 4.22], [10.63, 7.13, 2.59], [0.44, 3.39, 5.02], [10.26, 10.34, 3.72], [1.76, 8.39, 3.6], [4.24, 9.86, 9.5], [2.35, 7.32, 6.01], [5.02, 3.63, 7.44], [0.93, 1.21, 6.46], [2.38, 9.31, 7.73], [3.94, 3.08, 0.73], [8.36, 4.86, 3.35], [10.67, 2.17, 0.31], [9.36, 5.7, 7.9], [7.11, 0.89, 6.58], [8.05, 4.6, 5.97], [6.57, 3.16, 4.19], [2.57, 3.06, 7.33], [6.26, 10.42, 0.0], [2.6, 7.49, 10.02], [1.3, 3.1, 2.05], [0.39, 9.07, 6.0], [1.02, 0.61, 1.56], [1.75, 10.3, 10.2], [0.68, 5.79, 10.26], [6.01, 1.63, 1.36], [1.92, 5.75, 4.0], [0.76, 7.31, 8.09], [8.12, 7.32, 6.31], [7.15, 4.71, 9.01], [0.74, 9.1, 1.25], [10.22, 3.93, 9.56], [8.25, 1.15, 0.38], [6.11, 5.72, 4.76], [5.93, 10.04, 5.42], [3.58, 4.19, 5.46], [3.91, 1.66, 2.99], [2.23, 6.99, 1.51]], "P": [[0.3, 2.04, 1.73], [10.4, 5.01, 10.6], [7.11, 10.45, 6.24], [3.94, 3.09, 6.48]], "Si": [[9.64, 1.15, 10.59], [1.71, 6.47, 9.13], [4.32, 1.7, 1.44], [0.99, 7.83, 2.2], [7.25, 4.54, 4.52], [1.38, 8.31, 6.96], [1.77, 1.72, 7.79], [2.79, 10.25, 8.96], [9.06, 0.22, 4.3], [3.38, 7.31, 0.4], [8.21, 5.88, 9.05], [4.68, 10.04, 0.03], [2.57, 7.16, 4.37], [5.51, 6.65, 3.55], [7.08, 7.95, 7.5], [6.66, 0.99, 11.0], [0.74, 10.45, 0.41], [10.76, 2.3, 5.94], [8.99, 5.9, 6.36]]}}, "density": {"method": "The volume that VASP's r²SCAN+rVV10 gave after the learned potential's quench.", "known_error": "It was 4% from the measured density (root mean square) in 45 oxide glasses and dense films.", "g_per_cm3": 2.62}, "thermal_conductivity": {"method": "Calculated by the harmonic theory of Allen and Feldman, in r²SCAN+rVV10 without spin, by our plane-wave PAW DFT code. That relaxed the cell's atoms again at its volume, to 0.003 eV/Å, and found its force constants by perturbation theory, at 500 eV and Γ. They were interpolated to 4×4×4 wavevectors, with the long-ranged forces of the Born charges. A mode's diffusivity sums its couplings to the others by the heat flux, and we gave that sum's delta function a Gaussian's standard deviation of 1.4 meV, which is four spacings of the lower half of the modes. The modes have Bose–Einstein statistics, and the structure is frozen at every temperature. Anharmonicity, the long free paths of sound waves, any electrons' heat and a film's interfaces are left out.", "known_error": "It usually reads low, and it failed its check on films. For about 55 bulk oxide glasses at room temperature, it gave a median 0.8 of the measured value, and 0.65 to 1.1 for eight in ten. About a quarter of those were measured as diffusivities, which we multiplied by our own heat capacities. For 19 oxide and nitride films the median was 0.8 too, but that range was 0.5 to 1.6, and it predicted the changes between one laboratory's films no better than assuming none. In–Zn and In–Ga–Zn oxides read 0.45 to 0.75, and no oxide of Hf or Zr could be checked. Other temperatures are nearly unchecked, and the cold values can be much lower still, as Si₃N₄'s was at 100 K.", "cautions": ["Some of these results are doubtful; see the notes after them."], "at_300_k_w_per_m_k": 0.717, "along_x_y_and_z_at_300_k_w_per_m_k": [0.71, 0.726, 0.714], "by_temperature_w_per_m_k": {"100 K": 0.388, "150 K": 0.522, "200 K": 0.609, "250 K": 0.671, "300 K": 0.717, "400 K": 0.781, "500 K": 0.822, "600 K": 0.849}, "notes_on_the_results": {"cautions": ["In this cell, some interpolated modes away from Γ are imaginary, and are left out."]}}, "dielectric_response": {"method": "Perturbation theory in r²SCAN+rVV10 by our DFT code, on a shifted 2×2×2 mesh, with the ions' part from the harmonic modes at Γ. One soft mode can dominate that part in a cell.", "known_error": "These weren't themselves checked against measurements. In 356 oxide cells both constants were a median 2% above those of a method in VASP, whose static constant erred by about 25% against measured oxides. That one was 1.6 to 1.8 times too high for five of nine films with much La or Zr, and only 0.4 to 0.6 of the four highest measured constants, those of Nb₂O₅, SrTa₂O₆, LaLuO₃ and a bismuth borate.", "electronic_dielectric_constant": 2.47, "static_dielectric_constant": 6.85, "mean_born_charges_e": {"B": 2.33, "Ca": 2.35, "O": -1.68, "P": 3.41, "Si": 3.14}}, "run_times": ["r²SCAN+rVV10 relaxation, perturbation theory with a field and Allen–Feldman sums in our DFT code (98 atoms): 568 s on 16 vCPUs (AMD EPYC)."]}